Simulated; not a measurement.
{"formula": "Sr3O(CO4)", "space_group": "I4/mcm", "property": "point defect", "of": {"defect": "Li on Sr's site", "site": ["Sr", "8h", 0.1814, 0.6814, 0]}, "method": {"name": "HSE06 supercell at one k-point, with the atoms held where r²SCAN left them after a search in PBEsol, and corrected for its size", "program": "VASP 6.6.1, with our DFT code for the band gap and the permittivities, and pydefect 0.10.1 for the correction"}, "notes": ["This Li has no valence electron left to give once the defect's charge is −1, so at +1 the further holes are on the host's atoms. Only the nearest neighbours are listed, so longer bonds may be left out.", "The remaining notes are on the crystal's structure and ground state.", "The gap in r²SCAN is typically 20 to 30% too narrow, by our tests."], "caution": "Some of these results are doubtful; see the notes after them.", "structure": {"cell": {"a": 6.816, "c": 10.023}, "sites": [["Sr", "4a", 0, 0, 0.25], ["Sr", "8h", 0.1814, 0.6814, 0], ["C", "4b", 0, 0.5, 0.25], ["O", "4c", 0, 0, 0], ["O", "16l", 0.1182, 0.6182, 0.3328]], "relaxed_in": "r²SCAN", "starting_structure": "a guess, made by putting other elements into a known structure and scaling its cell"}, "values": {"host_band_gap_eV": 6.58, "stable_charges": [1, -1], "transition_levels": [{"charges": "+1/-1", "above_valence_band_eV": 1.21, "below_conduction_band_eV": 5.37}]}, "ground_state": {"method": "r²SCAN", "program": "our DFT code", "energy_above_hull_meV_per_atom": 71, "magnetic_order": "none"}, "notes_on_the_results": {"notes": ["Charges from +3 to −1 were calculated, in a supercell of 72 atoms whose images lie 9.6 Å apart. There, at one mean-value k-point, away from Γ, VASP relaxed 17 defect structures with PBEsol, and then, with r²SCAN, the best at each charge that the defect held. A relaxation stops, often at its first step in the second functional, once it is predicted to gain under 4 meV more in the first or 8 meV in the second, and that gain is counted. One that runs out of steps may have up to 50 meV left. The size correction (after Kumagai and Oba) uses a static permittivity of 13.6 to 17.1 by axis. Of two sites it is on the one that is lowest at a charge of −1, by 0.16 eV in PBEsol. Its other charges were started only there, and on another site its levels may differ.", "VASP then ran HSE06 on four of the defect's structures and on the perfect cell, with the atoms held. Those are the states that were stable in r²SCAN or might become so, and the hybrid hasn't tested any other charge. The valence-band top is the perfect cell's highest level, moved by r²SCAN's step from its k-point to the true top, and the gap of 6.6 eV is HSE06's by our DFT code.", "As the Fermi level rises through the gap, the defect's charge goes from +1 to −1. (+1/−1) lies 1.21 eV above the valence-band top and 5.37 eV below the conduction-band bottom. It takes more than one electron at once (negative U), and there the charge 0 lies 0.83 eV higher.", "Counting from the valence-band top, the study from r²SCAN's energies, in the same gap, has (+1/−1) at 1.13 eV.", "At a charge of −1, it has 3 O at 2.00 Å, where Sr had 8 O at 2.50 to 2.68 Å (of which 5 O are now 2.91 to 3.60 Å away), and lies 0.8 Å off the site. At a charge of +1, it has 4 O at 1.96 to 2.62 Å, where Sr had 8 O at 2.50 to 2.68 Å (of which 4 O are now 2.89 to 3.00 Å away), and lies 0.5 Å off the site, and one O atom has moved 1.7 Å off its site, and two O have formed a bond of 1.51 Å.", "At a charge of +1, HSE06 leaves a force of 0.9 eV/Å, net of any in the perfect cell, on an atom, so that state might gain up to some tenths of an eV by relaxing.", "HSE06 often makes so wide a gap too narrow, by a few tenths of an eV or, in the widest, by over 2 eV, so levels may lie further from one edge or both than is given, and one just inside the true gap may be missed."], "on_the_method": {"known_error": "Only two deep acceptors' levels were checked, which were 0.06 and 0.13 eV deeper than measured."}}, "run_times": {"this_property": ["Our DFT code, r²SCAN single point (18 atoms, 75 k-points): 6 s on 4 vCPUs (Intel Xeon).", "Our DFT code, HSE06 single point with band energies (18 atoms, 3×3×3 k-mesh, bands at 2 k-points): 27 s on 16 vCPUs (AMD EPYC).", "Our DFT code, r²SCAN single point with band energies (18 atoms, 75 k-points, bands at 4 k-points): 13 s on 4 vCPUs (Intel Xeon).", "Our DFT code, r²SCAN DFPT Γ-point phonons, permittivity and Born charges with their ground state (18 atoms, 75 k-points, further k-points of its own for the field's response): 41 s on 16 vCPUs (Intel Xeon).", "pydefect, finite-size charge corrections, 34 runs: 1 to 6 s each on 4 vCPUs, summing to 97 s.", "Its runs, timed or not, include those on the perfect crystal, and the semilocal search for the defect's structures."]}}